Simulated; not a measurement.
{"formula": "La4In3Ga", "space_group": "P4/mmm", "property": "Bader charges", "method": {"name": "r²SCAN, with Bader's analysis of the density", "program": "our DFT code", "known_error": "In our tests on over 100 crystals, our DFT code's and VASP's mean charges of an element differed by 0.01 e in the median, and by about 0.3 e at most, in perchlorates, where our DFT code's match a calculation with all the electrons."}, "notes": ["A Bader charge is not an oxidation state: in a salt it's usually smaller, and in an alloy it also counts how the atoms share the space.", "Our own script averages the atoms' charges, and gives any maximum of the density on a bond between two like atoms of a non-metal or metalloid to those atoms.", "Electrons between the atoms, as in an electride, count as an atom's unless the density has a maximum there."], "caution": "The crystal's structure or ground state is in some doubt; see the notes after the results.", "structure": {"cell": {"a": 3.89, "c": 15.821}, "sites": [["La", "2g", 0, 0, 0.1289], ["La", "2g", 0, 0, 0.3853], ["In", "1c", 0.5, 0.5, 0], ["In", "2h", 0.5, 0.5, 0.2567], ["Ga", "1d", 0.5, 0.5, 0.5]], "relaxed_in": "r²SCAN", "starting_structure": "a calculated one from the Alexandria database"}, "values": {"mean_charges_e": {"La": 1.19, "In": -1.17, "Ga": -1.26}, "mean_basin_volumes_Å3": {"La": 26.0, "In": 35.0, "Ga": 30.3}}, "ground_state": {"method": "r²SCAN", "program": "our DFT code", "energy_above_hull_meV_per_atom": 35, "magnetic_order": "none"}, "notes_on_the_results": {"notes": ["The remaining notes are on the crystal's structure and ground state.", "Another structure of this formula, one built by analogy with a form of La₄GaSi₃, in space group Pmm2, lies 5 meV per atom below the crystal."]}, "run_times": {"this_property": ["Our DFT code, r²SCAN single point with Bader charges (8 atoms, 392 k-points): 26 s on 4 vCPUs (AMD EPYC)."]}}